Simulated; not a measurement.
{"series": "Ions by the loss of X from Si(allyl)X3, in the gas", "what_changes": "the ligand X", "about": "These values are gathered from the members' own records, and the series may have further members that aren't given here. A pair of members is compared in the methods that have both. The methods disagree on it if two put it in opposite orders, each by more than any stated margin, and it's otherwise too close to tell if one is within that margin. Signs are counted likewise. A percentage is null where the mean size is within the margin. Agreement between methods doesn't show that they're right.", "quantities": [{"quantity": "the threshold at 0 K of dissociative attachment, with the electron on what is lost, in eV", "methods_and_checks": ["A threshold is the least energy that an electron has to bring for the parts at rest, with no barrier or resonance calculated, and a negative one means that the step gives out energy. Single points in PySCF, in a triple-zeta basis with diffuse functions (quadruple zeta for CCSD(T)), on ωB97X-D3(BJ) structures, with a shared spin–orbit shift and, unless the value is vertical, zero-point energy. A member may never have been made. Each ion has the lowest form that any start reached. Other isomers weren't searched for, and may lie lower. Thresholds of attachment aren't checked against measurements."], "members": [{"member": "e⁻ + Si(allyl)H3 → Si(allyl)H2 + H⁻ (X = H)", "ωB97M-V": 3.16, "PBE0-D3(BJ)": 3.1, "r²SCAN-D4": 3.03, "B2GP-PLYP-D3(BJ)": 3.44, "CCSD(T)": 3.3}, {"member": "e⁻ + Si(allyl)Me3 → Si(allyl)Me2 + CH3⁻ (X = Me)", "ωB97M-V": 3.79, "PBE0-D3(BJ)": 3.7, "r²SCAN-D4": 3.6, "B2GP-PLYP-D3(BJ)": 3.88, "CCSD(T)": 3.84}, {"member": "e⁻ + Si(allyl)F3 → Si(allyl)F2 + F⁻ (X = F)", "ωB97M-V": 3.39, "PBE0-D3(BJ)": 3.21, "r²SCAN-D4": 3.26, "B2GP-PLYP-D3(BJ)": 3.44, "CCSD(T)": 3.54}, {"member": "e⁻ + Si(allyl)Cl3 → Si(allyl)Cl2 + Cl⁻ (X = Cl)", "ωB97M-V": 1.27, "PBE0-D3(BJ)": 1.14, "r²SCAN-D4": 1.07, "B2GP-PLYP-D3(BJ)": 1.2, "CCSD(T)": 1.26}, {"member": "e⁻ + Si(allyl)(OMe)3 → Si(allyl)(OMe)2 + OCH3⁻ (X = OMe, methoxo)", "ωB97M-V": 3.56, "PBE0-D3(BJ)": 3.32, "r²SCAN-D4": 3.28, "B2GP-PLYP-D3(BJ)": 3.64}], "agreement": {"margin": 0.05, "all methods": {"on_each_member's_sign": {"agree": 5, "disagree": 0}, "on_each_pair's_order": {"agree": 8, "disagree": 0, "too_close_to_tell": 2}}, "PBE0-D3(BJ) against ωB97M-V": {"on_each_member's_sign": {"agree": 5, "disagree": 0}, "on_each_pair's_order": {"agree": 10, "disagree": 0}, "mean_difference": -0.14, "mean_absolute_difference_as_percent_of_the_mean_size": 4.6, "mean_absolute_difference_in_changes_between_members_as_percent_of_their_mean_size": 8.3}, "r²SCAN-D4 against ωB97M-V": {"on_each_member's_sign": {"agree": 5, "disagree": 0}, "on_each_pair's_order": {"agree": 9, "disagree": 0, "too_close_to_tell": 1}, "mean_difference": -0.186, "mean_absolute_difference_as_percent_of_the_mean_size": 6.1, "mean_absolute_difference_in_changes_between_members_as_percent_of_their_mean_size": 6.8}, "B2GP-PLYP-D3(BJ) against ωB97M-V": {"on_each_member's_sign": {"agree": 5, "disagree": 0}, "on_each_pair's_order": {"agree": 9, "disagree": 0, "too_close_to_tell": 1}, "mean_difference": 0.086, "mean_absolute_difference_as_percent_of_the_mean_size": 3.8, "mean_absolute_difference_in_changes_between_members_as_percent_of_their_mean_size": 13.6}, "CCSD(T) against ωB97M-V": {"on_each_member's_sign": {"agree": 4, "disagree": 0}, "on_each_pair's_order": {"agree": 6, "disagree": 0}, "mean_difference": 0.0825, "mean_absolute_difference_as_percent_of_the_mean_size": 3.0, "mean_absolute_difference_in_changes_between_members_as_percent_of_their_mean_size": 7.3}}}, {"quantity": "the threshold at 0 K of dissociative ionisation, in eV", "methods_and_checks": ["A threshold is the least energy that an electron has to bring for the parts at rest, with no barrier or resonance calculated, and a negative one means that the step gives out energy. Single points in PySCF, in a triple-zeta basis with diffuse functions (quadruple zeta for CCSD(T)), on ωB97X-D3(BJ) structures, with a shared spin–orbit shift and, unless the value is vertical, zero-point energy. A member may never have been made. Each ion has the lowest form that any start reached. Other isomers weren't searched for, and may lie lower. The check that follows covers only the members that are marked as within it. On 16 measured thresholds of dissociative ionisation (of halomethanes, three hydrides and three carbonyls), ωB97M-V is off by a mean of 0.25 eV (2.1%), which passes the limit of 3% that was set beforehand, as do its trends."], "members": [{"member": "e⁻ + Si(allyl)H3 → Si(allyl)H2⁺ + H + 2 e⁻ (X = H)", "ωB97M-V": 10.29, "PBE0-D3(BJ)": 10.18, "r²SCAN-D4": 10.25, "B2GP-PLYP-D3(BJ)": 10.32, "CCSD(T)": 10.45}, {"member": "e⁻ + Si(allyl)Me3 → Si(allyl)Me2⁺ + CH3 + 2 e⁻ (X = Me)", "ωB97M-V": 9.7, "PBE0-D3(BJ)": 9.61, "r²SCAN-D4": 9.5, "B2GP-PLYP-D3(BJ)": 9.69, "CCSD(T)": 9.82}, {"member": "e⁻ + Si(allyl)F3 → Si(allyl)F2⁺ + F + 2 e⁻ (X = F)", "ωB97M-V": 14.09, "PBE0-D3(BJ)": 13.96, "r²SCAN-D4": 14.1, "B2GP-PLYP-D3(BJ)": 14.18, "CCSD(T)": 14.29}, {"member": "e⁻ + Si(allyl)Cl3 → Si(allyl)Cl2⁺ (rearranged) + Cl + 2 e⁻ (X = Cl)", "note": "Si(allyl)Cl2⁺ has 1 new Si–C contact at a bonding distance (2.15 Å). So this value isn't comparable with an intact ion's.", "ωB97M-V": 11.72, "PBE0-D3(BJ)": 11.68, "r²SCAN-D4": 11.71, "B2GP-PLYP-D3(BJ)": 11.72, "CCSD(T)": 11.8}, {"member": "e⁻ + Si(allyl)(OMe)3 → Si(allyl)(OMe)2⁺ (rearranged) + OCH3 + 2 e⁻ (X = OMe, methoxo)", "note": "Si(allyl)(OMe)2⁺ has 1 stretched or broken Si–C bond (3.00 Å). So this value isn't comparable with an intact ion's.", "ωB97M-V": 11.03, "PBE0-D3(BJ)": 10.9, "r²SCAN-D4": 10.89, "B2GP-PLYP-D3(BJ)": 11.07}], "agreement": {"margin": 0.05, "all methods": {"on_each_member's_sign": {"agree": 5, "disagree": 0}, "on_each_pair's_order": {"agree": 10, "disagree": 0}}, "PBE0-D3(BJ) against ωB97M-V": {"on_each_member's_sign": {"agree": 5, "disagree": 0}, "on_each_pair's_order": {"agree": 10, "disagree": 0}, "mean_difference": -0.1, "mean_absolute_difference_as_percent_of_the_mean_size": 0.9, "mean_absolute_difference_in_changes_between_members_as_percent_of_their_mean_size": 2.2}, "r²SCAN-D4 against ωB97M-V": {"on_each_member's_sign": {"agree": 5, "disagree": 0}, "on_each_pair's_order": {"agree": 10, "disagree": 0}, "mean_difference": -0.076, "mean_absolute_difference_as_percent_of_the_mean_size": 0.7, "mean_absolute_difference_in_changes_between_members_as_percent_of_their_mean_size": 5.4}, "B2GP-PLYP-D3(BJ) against ωB97M-V": {"on_each_member's_sign": {"agree": 5, "disagree": 0}, "on_each_pair's_order": {"agree": 10, "disagree": 0}, "mean_difference": 0.03, "mean_absolute_difference_as_percent_of_the_mean_size": 0.3, "mean_absolute_difference_in_changes_between_members_as_percent_of_their_mean_size": 2.4}, "CCSD(T) against ωB97M-V": {"on_each_member's_sign": {"agree": 4, "disagree": 0}, "on_each_pair's_order": {"agree": 6, "disagree": 0}, "mean_difference": 0.14, "mean_absolute_difference_as_percent_of_the_mean_size": 1.2, "mean_absolute_difference_in_changes_between_members_as_percent_of_their_mean_size": 2.7}}}, {"quantity": "the threshold at 0 K of dissociative attachment, with the electron on what remains, in eV", "methods_and_checks": ["A threshold is the least energy that an electron has to bring for the parts at rest, with no barrier or resonance calculated, and a negative one means that the step gives out energy. Single points in PySCF, in a triple-zeta basis with diffuse functions (quadruple zeta for CCSD(T)), on ωB97X-D3(BJ) structures, with a shared spin–orbit shift and, unless the value is vertical, zero-point energy. A member may never have been made. Each ion has the lowest form that any start reached. Other isomers weren't searched for, and may lie lower. Thresholds of attachment aren't checked against measurements."], "members": [{"member": "e⁻ + Si(allyl)H3 → Si(allyl)H2⁻ (rearranged) + H (X = H)", "note": "Si(allyl)H2⁻ has 2 stretched or broken Si–C bonds (2.91, 3.93 Å). So this value isn't comparable with an intact ion's.", "ωB97M-V": 2.48, "PBE0-D3(BJ)": 2.39, "r²SCAN-D4": 2.41, "B2GP-PLYP-D3(BJ)": 2.54, "CCSD(T)": 2.51}, {"member": "e⁻ + Si(allyl)Me3 → Si(allyl)Me2⁻ (rearranged) + CH3 (X = Me)", "note": "Si(allyl)Me2⁻ has 2 stretched or broken Si–C bonds (2.93, 3.85 Å). So this value isn't comparable with an intact ion's.", "ωB97M-V": 2.9, "PBE0-D3(BJ)": 2.84, "r²SCAN-D4": 2.68, "B2GP-PLYP-D3(BJ)": 2.86, "CCSD(T)": 2.82}, {"member": "e⁻ + Si(allyl)F3 → Si(allyl)F2⁻ (rearranged) + F (X = F)", "note": "Si(allyl)F2⁻ has 2 stretched or broken Si–C bonds (2.88, 3.82 Å). So this value isn't comparable with an intact ion's.", "ωB97M-V": 5.07, "PBE0-D3(BJ)": 4.99, "r²SCAN-D4": 5.16, "B2GP-PLYP-D3(BJ)": 5.18, "CCSD(T)": 5.22}, {"member": "e⁻ + Si(allyl)Cl3 → Si(allyl)Cl2⁻ + Cl (X = Cl)", "ωB97M-V": 2.39, "PBE0-D3(BJ)": 2.42, "r²SCAN-D4": 2.47, "B2GP-PLYP-D3(BJ)": 2.41, "CCSD(T)": 2.39}, {"member": "e⁻ + Si(allyl)(OMe)3 → Si(allyl)(OMe)2⁻ (rearranged) + OCH3 (X = OMe, methoxo)", "note": "Si(allyl)(OMe)2⁻ has 2 stretched or broken Si–C bonds (2.88, 3.83 Å). So this value isn't comparable with an intact ion's.", "ωB97M-V": 3.8, "PBE0-D3(BJ)": 3.68, "r²SCAN-D4": 3.67, "B2GP-PLYP-D3(BJ)": 3.97}], "agreement": {"margin": 0.05, "all methods": {"on_each_member's_sign": {"agree": 5, "disagree": 0}, "on_each_pair's_order": {"agree": 9, "disagree": 1}}, "PBE0-D3(BJ) against ωB97M-V": {"on_each_member's_sign": {"agree": 5, "disagree": 0}, "on_each_pair's_order": {"agree": 9, "disagree": 0, "too_close_to_tell": 1}, "mean_difference": -0.064, "mean_absolute_difference_as_percent_of_the_mean_size": 2.3, "mean_absolute_difference_in_changes_between_members_as_percent_of_their_mean_size": 4.9}, "r²SCAN-D4 against ωB97M-V": {"on_each_member's_sign": {"agree": 5, "disagree": 0}, "on_each_pair's_order": {"agree": 9, "disagree": 1}, "mean_difference": -0.05, "mean_absolute_difference_as_percent_of_the_mean_size": 3.5, "mean_absolute_difference_in_changes_between_members_as_percent_of_their_mean_size": 12.4}, "B2GP-PLYP-D3(BJ) against ωB97M-V": {"on_each_member's_sign": {"agree": 5, "disagree": 0}, "on_each_pair's_order": {"agree": 10, "disagree": 0}, "mean_difference": 0.064, "mean_absolute_difference_as_percent_of_the_mean_size": 2.4, "mean_absolute_difference_in_changes_between_members_as_percent_of_their_mean_size": 7.6}, "CCSD(T) against ωB97M-V": {"on_each_member's_sign": {"agree": 4, "disagree": 0}, "on_each_pair's_order": {"agree": 6, "disagree": 0}, "mean_difference": 0.025, "mean_absolute_difference_as_percent_of_the_mean_size": 2.0, "mean_absolute_difference_in_changes_between_members_as_percent_of_their_mean_size": 8.5}}}]}